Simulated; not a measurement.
{"formula": "InPu2F8", "space_group": "Cm", "property": "band gap", "method": {"name": "HSE06, without phonons or spin–orbit coupling", "program": "dft", "known_error": "We have no test on such magnets, and in our tests on four magnetic dioxides of actinides HSE06 missed the measured gap by 0.3 eV on average."}, "notes": ["The least direct gap is taken within one spin.", "HSE06 with spin–orbit coupling isn't set up here for magnets.", "Spin–orbit coupling, which is left out, splits a partly filled f shell, and may change this gap markedly.", "Coordinates of k are in the reciprocal axes of the conventional cell.", "The remaining notes are on the crystal's structure and ground state.", "A partly filled 5f shell has several states in r²SCAN, and a calculation can end in one that is up to 0.1 eV per atom above the lowest, with another gap and another ranking of the magnetic orders.", "r²SCAN can give a metal moments that are too large, or that the real one lacks, and can choose the wrong order."], "caution": "The crystal's structure or ground state is in some doubt; see the notes after the results.", "values": {"band_gap_eV": 0.26, "gap_type": "indirect", "valence_top_at": "zone-boundary point k = (0, 1, 0.5)", "conduction_bottom_at": "zone-boundary point k = (0, 1, 0)", "least_direct_gap_eV": 0.31, "least_direct_gap_at": "zone-boundary point k = (0, 1, 0.5)", "band_gap_with_spin_orbit_eV": null}, "structure": {"cell": {"a": 7.133, "b": 11.06, "c": 4.435, "beta": 98.65}, "sites": [["In", "2a", 0, 0, 0], ["Pu", "4b", 0.0129, 0.3247, 0.4418], ["F", "2a", 0.4029, 0, 0.1937], ["F", "2a", 0.6159, 0, 0.7081], ["F", "4b", 0.0114, 0.2667, 0.9457], ["F", "4b", 0.2021, 0.1516, 0.5141], ["F", "4b", 0.32, 0.3536, 0.3601]], "relaxed_in": "r²SCAN", "starting_structure": "a calculated one from the Alexandria database"}, "ground_state": {"method": "r²SCAN", "program": "dft", "energy_above_hull_meV_per_atom": 95, "band_gap_eV": 0.0, "band_gap_with_spin_orbit_eV": 0.0, "magnetic_order": "ferromagnetic", "kind_of_order_is_decided_in_this_method": false}, "notes_on_the_results": {"notes": ["Both edges belong to the majority spin.", "The remaining notes are on the crystal's structure and ground state.", "The ground state's moments on plutonium are the spins alone, without the orbital moments that spin–orbit coupling brings. The real moments on plutonium, and their order, may be quite different, or they may vanish.", "The magnetic order is undecided, since the lowest states are too close to rank with confidence.", "The ground state's Fermi level lies less than 0.1 eV above a gap of about 0.9 eV, with 1 electron between them for every 11 atoms. r²SCAN puts the filled 5f levels of plutonium too high and the empty ones too low, which can close a gap, and then makes its magnetic order unreliable. Such salts are usually insulators, so the real crystal may well have a gap."]}, "run_times": {"this_property": ["HSE06 single point with band energies, 3 runs (11 atoms, 96 k-points, spin-polarised): from 4.9 min (bands at 5 k-points) to 22 min (bands at 4 k-points) on 16 vCPUs, summing to 40 min.", "PBEsol+U single point, 2 runs (11 atoms, 16 k-points, spin-polarised): 22 s to 1.7 min each on 4 vCPUs (Intel Xeon).", "PBEsol+U search for the lowest filling of the orbitals (11 atoms, 16 k-points, spin-polarised, light settings): 86 s on 4 vCPUs (Intel Xeon).", "Together these used 11 vCPU-hours."]}}